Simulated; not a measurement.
{"material": "Mo(110) on Pb-ended PbTiO₃(100) (tetragonal perovskite structure)", "family": "metal films on ceramics with which they would react", "design": {"metal": "Mo(110)", "substrate": "PbTiO3(100):Pb"}, "interface": "Mo(110) on Pb-ended PbTiO₃(100) (tetragonal perovskite structure)", "metal_structure": "bcc", "model": "A clean film on a clean face, at 0 K. It is strained to a common cell with at least six of its atoms to a layer, and never to a smaller one or a multiple of that, even where the two lattices match, so it usually meets the face at many different sites. The work of adhesion is the work to part them, or twice the metal's surface energy if that is less. The contact angle follows from it by the Young–Dupré equation.", "method": "r²SCAN+rVV10 with PAW at 450 eV, in the DFT code. The learned potential PET-MAD searched for the face's reconstruction and the film's placing, and DFT relaxed the lowest that it found, with the ceramic's lower half held and the film's outer layers rigid. There is no dipole correction. Each material's crystal and surface energy, and an insulator's band edges, were calculated once beforehand, and aren't among this design's timed runs.", "check_against_measurements": {"summary": "This method failed its check. On 45 pairs that would react, changes in the work of adhesion were 1.3 J/m² from those of liquid drops, mostly read at second hand, where 0.45 was allowed and predicting none gives 0.94. Under half of the large changes had the right sign. The drops' works were divided by 0.78, for temperature. A real drop lies on the products of its reaction, while this film lies on the unreacted crystal. The angle was not scored, and the height and any barrier are unchecked.", "properties": {}}, "warnings": ["This face's ending names its highest atoms, or an ionic crystal's highest cation, which needn't make up its whole outer plane.", "A barrier below about 1 eV may be no barrier at all, since r²SCAN's Fermi level stops near its own conduction edge, which lies up to 0.8 eV below HSE06's.", "There is no Hubbard U, and no spin unless the metal is a magnet, so electrons that pass to the oxide's cations are poorly described.", "There is no spin–orbit coupling, which weakens the bonds of metallic bismuth, and lowers the conduction edge of a compound of lead or bismuth."], "work_of_adhesion_J_per_m2": 1.24, "work_to_part_J_per_m2": 1.24, "work_to_part_before_sides_relax_J_per_m2": 2.02, "work_to_part_by_PET_MAD_J_per_m2": 0.67, "given_back_as_sides_relax_J_per_m2": {"film": 0.28, "ceramic": 0.51}, "contact_angle_degrees": 129, "metal_surface_energy_J_per_m2": 3.37, "ceramic_surface_energy_mean_of_both_faces_J_per_m2": 1.07, "first_layer_above_highest_ceramic_atom_angstrom": 2.22, "first_layer_to_nearest_ceramic_atom": {"Mo–Ti": {"least_angstrom": 4.06, "mean_angstrom": 4.53, "film_atoms": 9, "film_atoms_near_the_least": 4, "near_means_within_angstrom": 0.35}, "Mo–O": {"least_angstrom": 2.09, "mean_angstrom": 2.84, "film_atoms": 9, "film_atoms_near_the_least": 4, "near_means_within_angstrom": 0.35}, "Mo–Pb": {"least_angstrom": 2.73, "mean_angstrom": 3.0, "film_atoms": 9, "film_atoms_near_the_least": 5, "near_means_within_angstrom": 0.35}}, "in_the_top_angstrom_of_a_cell_of_the_bare_face": "1 Pb and 1 O", "area_angstrom2": 65.3, "film_principal_strains": [0.0322, 0.0063], "angle_as_laid_between_film_shortest_in_plane_bond_and_face_shortest_repeat_degrees": 19.9, "k_mesh": [3, 3, 1], "electron_barrier_with_HSE06_edges_eV": 0.67, "ceramic_HSE06_gap_on_its_mesh_eV": 2.93, "barrier_range_over_the_middle_atoms_eV": 0.27, "barrier_definition": "The bulk's HSE06 conduction edge, lined up on the electrostatic potential at the slab's middle atoms, less the slab's r²SCAN+rVV10 Fermi level. The range is the span of those atoms' line-ups. That span is between single sites of a thin, relaxed slab, and isn't the mean's error. In 173 test designs the innermost atoms alone moved the mean by at most about 0.25 eV.", "bulk_HSE06_and_r2SCAN_edges_seconds_on_16_CPUs": 9, "crystals": ["PbTiO₃ is indexed in P4mm, with a = 3.874 Å, c = 4.215 Å, as DFT relaxed it. It started from the Crystallography Open Database's entry 2107521, which PET-MAD relaxed first."], "structure_relaxed_by_PET_MAD": {"cell_angstrom": [[7.749, 0.0, 0.0], [0.0, 8.43, 0.0], [0.0, 0.0, 29.701]], "elements": ["Ti", "Ti", "Ti", "Ti", "O", "O", "O", "O", "O", "O", "O", "O", "Pb", "Pb", "Pb", "Pb", "O", "O", "O", "O", "Ti", "Ti", "Ti", "Ti", "O", "O", "O", "O", "O", "O", "O", "O", "Pb", "Pb", "Pb", "Pb", "O", "O", "O", "O", "Ti", "Ti", "Ti", "Ti", "O", "O", "O", "O", "O", "O", "O", "O", "Pb", "Pb", "Pb", "Pb", "O", "O", "O", "O", "Mo", "Mo", "Mo", "Mo", "Mo", "Mo", "Mo", "Mo", "Mo", "Mo", "Mo", "Mo", "Mo", "Mo", "Mo", "Mo", "Mo", "Mo", "Mo", "Mo", "Mo", "Mo", "Mo", "Mo", "Mo", "Mo", "Mo", "Mo", "Mo", "Mo", "Mo", "Mo", "Mo", "Mo", "Mo", "Mo"], "positions_angstrom": [[1.937, 1.942, 5.698], [1.937, 6.157, 5.698], [5.811, 1.942, 5.698], [5.811, 6.157, 5.698], [1.937, 3.693, 5.649], [1.937, 7.908, 5.649], [5.811, 3.693, 5.649], [5.811, 7.908, 5.649], [7.748, 1.622, 5.5], [7.748, 5.837, 5.5], [3.874, 1.622, 5.5], [3.874, 5.837, 5.5], [0.0, 8.373, 7.38], [0.0, 4.158, 7.38], [3.874, 8.373, 7.38], [3.874, 4.158, 7.38], [1.937, 1.634, 7.504], [1.937, 5.849, 7.504], [5.811, 1.634, 7.504], [5.811, 5.849, 7.504], [1.937, 1.966, 9.474], [1.937, 6.181, 9.474], [5.812, 1.966, 9.474], [5.812, 6.181, 9.474], [1.937, 3.73, 9.474], [1.937, 7.945, 9.474], [5.812, 3.73, 9.474], [5.812, 7.945, 9.474], [0.0, 1.606, 9.474], [0.0, 5.821, 9.474], [3.874, 1.606, 9.474], [3.874, 5.821, 9.474], [0.043, 0.018, 11.334], [-0.008, 4.184, 11.3], [3.838, 0.047, 11.334], [3.875, 4.22, 11.317], [1.909, 1.606, 11.41], [1.881, 5.818, 11.398], [5.85, 1.628, 11.423], [5.86, 5.786, 11.4], [1.959, 1.986, 13.466], [1.949, 6.106, 13.356], [5.794, 1.842, 13.406], [5.794, 6.201, 13.331], [1.819, 3.771, 13.298], [1.869, 7.894, 13.378], [5.963, 3.642, 13.451], [5.85, 7.978, 13.24], [0.041, 1.536, 13.523], [-0.032, 5.827, 13.496], [3.868, 1.662, 13.299], [3.883, 5.829, 13.178], [7.691, -0.145, 15.13], [7.775, 4.056, 15.055], [3.848, -0.274, 15.092], [3.942, 4.07, 15.09], [2.076, 2.025, 15.398], [2.201, 5.712, 15.311], [5.735, 1.338, 15.352], [5.495, 6.155, 15.321], [7.733, 10.142, 17.746], [5.244, 9.238, 17.534], [10.358, 8.256, 17.728], [7.742, 12.926, 17.789], [5.113, 11.962, 17.719], [10.244, 10.972, 17.443], [7.734, 7.281, 17.755], [5.281, 14.726, 17.368], [10.192, 13.952, 17.404], [9.04, 9.205, 19.778], [6.42, 8.212, 19.75], [3.865, 7.292, 19.701], [9.072, 12.012, 19.76], [6.444, 11.03, 19.797], [3.872, 10.11, 19.748], [9.041, 14.801, 19.793], [6.436, 13.853, 19.791], [3.862, 12.929, 19.687], [7.74, 10.11, 21.978], [5.158, 9.174, 21.978], [10.323, 8.237, 21.978], [7.74, 12.92, 21.978], [5.158, 11.984, 21.978], [10.323, 11.047, 21.978], [7.74, 7.3, 21.978], [5.158, 14.794, 21.978], [10.323, 13.857, 21.978], [9.032, 9.174, 24.201], [6.449, 8.237, 24.201], [3.866, 7.3, 24.201], [9.032, 11.984, 24.201], [6.449, 11.047, 24.201], [3.866, 10.11, 24.201], [9.032, 14.794, 24.201], [6.449, 13.857, 24.201], [3.866, 12.92, 24.201]]}, "structure_relaxed_by_DFT": {"cell_angstrom": [[7.749, 0.0, 0.0], [0.0, 8.43, 0.0], [0.0, 0.0, 29.701]], "elements": ["Ti", "Ti", "Ti", "Ti", "O", "O", "O", "O", "O", "O", "O", "O", "Pb", "Pb", "Pb", "Pb", "O", "O", "O", "O", "Ti", "Ti", "Ti", "Ti", "O", "O", "O", "O", "O", "O", "O", "O", "Pb", "Pb", "Pb", "Pb", "O", "O", "O", "O", "Ti", "Ti", "Ti", "Ti", "O", "O", "O", "O", "O", "O", "O", "O", "Pb", "Pb", "Pb", "Pb", "O", "O", "O", "O", "Mo", "Mo", "Mo", "Mo", "Mo", "Mo", "Mo", "Mo", "Mo", "Mo", "Mo", "Mo", "Mo", "Mo", "Mo", "Mo", "Mo", "Mo", "Mo", "Mo", "Mo", "Mo", "Mo", "Mo", "Mo", "Mo", "Mo", "Mo", "Mo", "Mo", "Mo", "Mo", "Mo", "Mo", "Mo", "Mo"], "positions_angstrom": [[1.937, 1.942, 5.698], [1.937, 6.157, 5.698], [5.811, 1.942, 5.698], [5.811, 6.157, 5.698], [1.937, 3.693, 5.649], [1.937, 7.908, 5.649], [5.811, 3.693, 5.649], [5.811, 7.908, 5.649], [7.748, 1.622, 5.5], [7.748, 5.837, 5.5], [3.874, 1.622, 5.5], [3.874, 5.837, 5.5], [0.0, 8.373, 7.38], [0.0, 4.158, 7.38], [3.874, 8.373, 7.38], [3.874, 4.158, 7.38], [1.937, 1.634, 7.504], [1.937, 5.849, 7.504], [5.811, 1.634, 7.504], [5.811, 5.849, 7.504], [1.937, 1.966, 9.474], [1.937, 6.181, 9.474], [5.812, 1.966, 9.474], [5.812, 6.181, 9.474], [1.937, 3.73, 9.474], [1.937, 7.945, 9.474], [5.812, 3.73, 9.474], [5.812, 7.945, 9.474], [0.0, 1.606, 9.474], [0.0, 5.821, 9.474], [3.874, 1.606, 9.474], [3.874, 5.821, 9.474], [0.049, 0.005, 11.337], [-0.017, 4.176, 11.309], [3.827, 0.041, 11.35], [3.874, 4.213, 11.317], [1.902, 1.625, 11.4], [1.864, 5.828, 11.378], [5.868, 1.644, 11.405], [5.869, 5.785, 11.384], [1.961, 2.021, 13.453], [1.951, 6.096, 13.331], [5.793, 1.815, 13.378], [5.768, 6.231, 13.302], [1.771, 3.807, 13.257], [1.864, 7.893, 13.369], [6.004, 3.625, 13.461], [5.855, 8.004, 13.17], [0.055, 1.539, 13.52], [-0.049, 5.859, 13.481], [3.872, 1.707, 13.25], [3.877, 5.867, 13.09], [7.692, -0.155, 15.096], [7.759, 4.082, 15.02], [3.815, -0.28, 15.093], [3.972, 4.069, 15.091], [2.092, 2.103, 15.359], [2.262, 5.699, 15.261], [5.705, 1.28, 15.292], [5.428, 6.225, 15.272], [7.75, 10.14, 17.702], [5.239, 9.251, 17.505], [10.348, 8.268, 17.7], [7.741, 12.921, 17.717], [5.137, 11.973, 17.685], [10.262, 11.014, 17.434], [7.744, 7.311, 17.687], [5.271, 14.758, 17.351], [10.206, 13.941, 17.388], [9.047, 9.214, 19.732], [6.423, 8.232, 19.707], [3.883, 7.302, 19.66], [9.077, 12.01, 19.721], [6.443, 11.043, 19.745], [3.877, 10.124, 19.714], [9.037, 14.803, 19.731], [6.441, 13.876, 19.736], [3.852, 12.948, 19.656], [7.744, 10.124, 21.906], [5.161, 9.187, 21.906], [10.327, 8.251, 21.906], [7.744, 12.934, 21.906], [5.161, 11.997, 21.906], [10.327, 11.061, 21.906], [7.744, 7.314, 21.906], [5.161, 14.807, 21.906], [10.327, 13.871, 21.906], [9.035, 9.187, 24.129], [6.452, 8.251, 24.129], [3.87, 7.314, 24.129], [9.035, 11.997, 24.129], [6.452, 11.061, 24.129], [3.87, 10.124, 24.129], [9.035, 14.807, 24.129], [6.452, 13.871, 24.129], [3.87, 12.934, 24.129]]}, "notes_on_the_results": {"warnings": ["By PET-MAD's energies of known phases, these two would react, by 0.04 eV an atom. This is their contact before any new phase has grown."]}, "run_times": ["search of a film's placings with PET-MAD (96 atoms): 70 s on 16 vCPUs (AMD EPYC).", "r²SCAN+rVV10 relaxation of a slab, 5 runs (36 to 96 atoms): 61 to 526 s each on 16 vCPUs (Intel Xeon).", "r²SCAN+rVV10 levels of a slab (96 atoms): 63 s on 16 vCPUs (Intel Xeon)."]}